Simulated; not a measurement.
{"material": "amorphous SiO₂/largely crystalline HfO₂ with an oxide layer of 75% Po and 25% Lu", "family": "dipole layers between amorphous silica and largely crystalline hafnia", "design": {"dopant": "Lu", "codopant": "Po", "share": 75}, "added_cations_1e14_per_cm2": {"Lu": 1.81, "Po": 5.44}, "method": "Learned potentials made this structure. NEP89 quenched the two films, and PET-MAD relaxed them, and then, with every mass set to 25 u, melted the middle of the stack at 5000 K, held it at 3200 K for 4.5 ps, cooled it to 1400 K in 9 ps and then to 100 K, and relaxed it. r²SCAN at 500 eV (PAW, Γ point, dipole correction) then relaxed it for up to 12 steps, towards 0.12 eV/Å. Atoms tagged 0 stayed where the potentials put them, and those tagged 2 moved as one body. The undoped stacks' and crystalline oxides' values were calculated beforehand in the DFT code, with the same PAW files. A threshold shift is the vacuum step of a blank, which is the same stack with a layer of HfO₂, less this stack's.", "check_against_measurements": "This method missed its check: for six elements, differences between mean shifts were 0.32 V off, where 0.25 was allowed and predicting no change gives 0.44. That supports a large change's direction, and not its size. The other quantities are unchecked. No measured shift was compared for Lu. No measured shift was compared for Po.", "limits": "There is no silicon channel, gate metal or fixed charge, and the layer was put at the interface by hand. The potentials have no explicit long-range electrostatics. PET-MAD's energies favour large dipoles more than r²SCAN's do, so it probably exaggerates differences between layers. The slab's free faces can set its gap. The melt's height is fixed by an assumed volume for each oxide, which the added thickness mostly repeats.", "note": "This is one small glass. Its step scatters from glass to glass by 0.6 to 1.2 V, depending on the layer, so only the mean of many is a prediction. A state's shares are as the DFT code divides it among the atoms, and another division would give other shares.", "zero_of_the_shifts": "The blank only adds HfO₂ to HfO₂, which should shift nothing, yet its vacuum step lies 0.26 ± 0.05 V from that of the stack with no layer, for an unknown cause. So the zero of these shifts is unsure by about that much, and those from the blank were mostly more negative than the measured ones.", "threshold_shift_of_all_cells_V": {"mean": -0.796, "standard_error": 0.071, "cells": 125, "mean_from_the_stack_with_no_layer": -0.527}, "r2SCAN": {"vacuum_step_hafnia_less_silica_eV": -0.644, "slab_gap_eV": 2.643, "highest_filled_state_shares": {"O": 0.91, "Si": 0.0, "Hf": 0.04, "Po": 0.0, "Lu": 0.04}, "lowest_empty_state_shares": {"O": 0.5, "Si": 0.01, "Hf": 0.02, "Po": 0.47, "Lu": 0.0}, "threshold_shift_V": -0.09, "largest_force_left_eV_per_angstrom": 0.316, "dopants": {"Lu": {"effective_coordination_number": 5.49, "oxygen_bond_angstrom": 2.211, "share_of_its_oxygens_on_Si": 0.5, "share_of_its_oxygens_on_Hf": 0.25}, "Po": {"effective_coordination_number": 3.96, "oxygen_bond_angstrom": 2.113, "share_of_its_oxygens_on_Si": 0.59, "share_of_its_oxygens_on_Hf": 0.36}}, "Si_O_Si_bridges": 39, "oxygens_on_one_Si": 18, "O_O_bonds": 0}, "structure_from_the_learned_potentials": {"cell_angstrom": [10.5, 10.5, 30.0], "elements": "O O Si O O O O O O O Si O O O Si Si O O Si Si O O Si Si O O Si O Si Si O Si Si Si Si Si O Si Si O Si O Si O O O O O Si O O O O O O Si O O O O O O O Si O O Si O O O O O O Hf Hf Hf O O O Hf O O O O O Hf O O O Hf Hf Hf O O O Hf O O O O O Hf O O O O O O O Hf O O O O Hf O Hf O O Hf Hf O O O Hf O O O O O Hf O Hf Hf Hf Hf O Hf O O O Hf O Hf Po Lu O O Po O O O O Po O O O O Po Po O O Po O O Lu O", "tags": "10100010110100101111011010000011100011111111101011110000100000100001011122112221211122111112122221211212212122121111121221112222222111121112222111111111111111111111111", "positions_angstrom": [[8.089, 8.64, 10.284], [10.096, 2.97, 6.366], [1.432, 9.814, 11.537], [10.276, 7.886, 8.489], [8.275, 9.634, 7.846], [0.673, 5.413, 7.608], [8.538, 4.855, 10.668], [6.567, 9.819, 5.701], [1.183, 6.3, 10.059], [1.045, 0.766, 12.149], [7.968, 6.648, 6.715], [3.562, 6.705, 11.214], [10.433, 0.871, 7.91], [6.603, 4.826, 8.707], [3.998, 8.24, 11.16], [10.237, 1.318, 6.356], [8.696, 6.712, 16.841], [5.465, 2.731, 15.979], [5.338, 1.488, 17.02], [2.297, 5.659, 11.067], [8.426, 7.992, 5.859], [3.495, 2.058, 11.447], [7.012, 2.416, 11.706], [3.906, 7.888, 8.265], [4.128, 8.666, 9.633], [9.047, 0.356, 5.731], [1.273, 0.52, 8.741], [5.052, 3.951, 6.885], [8.095, 9.594, 6.233], [8.754, 8.41, 8.798], [6.214, 3.727, 11.065], [2.344, 5.834, 14.142], [3.14, 2.707, 10.022], [2.573, 0.771, 6.202], [4.541, 2.48, 7.336], [5.128, 10.182, 6.366], [2.996, 9.339, 11.848], [0.58, 2.249, 12.648], [7.044, 7.87, 11.315], [7.876, 7.992, 12.695], [6.953, 4.96, 10.287], [5.539, 8.564, 11.736], [7.94, 5.336, 16.341], [2.83, 4.297, 10.329], [1.783, 5.518, 12.596], [2.347, 10.496, 7.637], [7.259, 2.882, 13.258], [4.578, 6.407, 8.116], [9.373, 3.483, 10.378], [0.137, 3.225, 11.396], [6.538, 6.433, 10.832], [8.36, 2.258, 10.766], [7.896, 7.128, 8.284], [5.435, 1.147, 7.048], [3.135, 2.264, 6.54], [9.962, 4.317, 7.328], [6.243, 1.031, 11.768], [4.354, 2.448, 8.943], [2.32, 7.533, 8.026], [6.473, 6.124, 6.358], [8.878, 5.3, 6.605], [1.109, 0.936, 5.521], [2.823, 7.406, 14.135], [0.96, 6.769, 8.501], [9.624, 3.639, 8.775], [4.681, 8.892, 7.251], [5.628, 5.337, 7.508], [1.837, 1.922, 9.391], [3.78, 10.468, 5.442], [0.426, 8.758, 12.215], [8.265, 4.001, 17.22], [1.147, 9.931, 9.931], [5.679, 5.683, 22.547], [6.934, 2.181, 24.129], [8.212, 3.685, 19.282], [5.64, 2.441, 20.403], [8.402, 5.685, 22.734], [5.68, 2.182, 22.547], [5.642, 0.432, 24.504], [3.307, 0.509, 18.887], [5.64, 7.438, 24.503], [4.796, 1.979, 18.542], [6.402, 5.78, 16.188], [9.843, 3.824, 20.886], [0.387, 3.934, 24.495], [9.518, 7.434, 23.022], [4.252, 5.904, 18.784], [7.345, 10.169, 14.329], [6.729, 7.22, 19.886], [1.195, 4.39, 16.868], [5.79, 9.087, 20.429], [6.936, 9.18, 24.129], [4.605, 9.196, 18.858], [3.154, 2.184, 22.743], [5.683, 9.178, 22.545], [9.517, 3.933, 23.021], [0.388, 0.433, 24.496], [9.638, 2.117, 18.802], [8.404, 9.182, 22.735], [4.377, 3.96, 20.952], [9.513, 8.733, 14.767], [4.266, 7.436, 23.033], [9.86, 9.149, 18.718], [8.084, 7.432, 24.552], [2.829, 3.934, 24.555], [1.496, 7.141, 19.963], [5.641, 3.936, 24.504], [1.514, 0.654, 17.825], [8.082, 3.934, 24.547], [1.679, 9.182, 24.129], [2.29, 9.49, 19.791], [0.387, 7.433, 24.496], [7.582, 8.973, 17.38], [7.373, 1.784, 19.66], [5.615, 5.508, 20.326], [2.315, 1.856, 20.004], [0.446, 2.126, 20.331], [0.43, 5.678, 22.539], [4.418, 7.454, 20.919], [1.68, 5.681, 24.127], [6.936, 5.684, 24.128], [10.104, 0.389, 20.879], [4.759, 0.487, 20.805], [6.843, 0.942, 17.181], [9.517, 0.434, 23.023], [3.152, 9.186, 22.743], [2.828, 0.434, 24.558], [3.153, 5.685, 22.741], [0.427, 2.181, 22.541], [8.083, 0.432, 24.55], [4.268, 0.434, 23.034], [9.609, 7.522, 20.856], [8.4, 7.692, 18.863], [8.349, 0.423, 18.393], [0.457, 9.061, 20.371], [4.269, 3.936, 23.032], [7.576, 9.602, 19.778], [3.283, 7.614, 19.115], [7.05, 4.039, 20.949], [0.429, 9.179, 22.541], [8.4, 2.183, 22.735], [1.681, 2.183, 24.127], [2.826, 7.434, 24.556], [0.13, 5.689, 20.313], [9.135, 9.672, 13.038], [4.844, 4.583, 17.064], [9.828, 1.869, 13.657], [8.511, 4.73, 14.878], [7.487, 8.284, 15.515], [1.244, 5.631, 15.313], [0.909, 4.647, 18.827], [0.127, 2.866, 16.096], [4.11, 0.402, 16.84], [3.237, 8.904, 15.508], [3.894, 0.899, 14.022], [2.998, 7.715, 17.094], [2.909, 3.702, 16.936], [9.368, 0.522, 16.517], [8.282, 2.689, 15.039], [0.732, 0.925, 16.038], [8.921, 5.706, 19.25], [6.173, 4.197, 18.774], [3.86, 2.84, 13.407], [5.143, 8.799, 14.928], [1.78, 2.85, 13.556], [5.484, 10.285, 13.26], [3.618, 4.858, 14.414]]}, "structure_after_r2SCAN": {"cell_angstrom": [10.5, 10.5, 30.0], "elements": "O O Si O O O O O O O Si O O O Si Si O O Si Si O O Si Si O O Si O Si Si O Si Si Si Si Si O Si Si O Si O Si O O O O O Si O O O O O O Si O O O O O O O Si O O Si O O O O O O Hf Hf Hf O O O Hf O O O O O Hf O O O Hf Hf Hf O O O Hf O O O O O Hf O O O O O O O Hf O O O O Hf O Hf O O Hf Hf O O O Hf O O O O O Hf O Hf Hf Hf Hf O Hf O O O Hf O Hf Po Lu O O Po O O O O Po O O O O Po Po O O Po O O Lu O", "tags": "10100010110100101111011010000011100011111111101011110000100000100001011122112221211122111112122221211212212122121111121221112222222111121112222111111111111111111111111", "positions_angstrom": [[8.056, 8.638, 10.267], [10.096, 2.97, 6.366], [1.434, 9.812, 11.511], [10.276, 7.886, 8.489], [8.275, 9.634, 7.846], [0.673, 5.413, 7.608], [8.488, 4.854, 10.67], [6.567, 9.819, 5.701], [1.166, 6.314, 10.059], [0.996, 0.754, 12.123], [7.968, 6.648, 6.715], [3.545, 6.724, 11.191], [10.433, 0.871, 7.91], [6.603, 4.826, 8.707], [4.004, 8.254, 11.157], [10.237, 1.318, 6.356], [8.367, 6.686, 16.431], [4.941, 2.808, 15.62], [4.928, 1.565, 16.683], [2.307, 5.652, 11.013], [8.426, 7.992, 5.859], [3.506, 2.177, 11.48], [6.804, 2.257, 11.44], [3.906, 7.888, 8.265], [4.132, 8.672, 9.626], [9.047, 0.356, 5.731], [1.273, 0.52, 8.741], [5.052, 3.951, 6.885], [8.095, 9.594, 6.233], [8.754, 8.41, 8.798], [6.142, 3.711, 11.018], [2.225, 5.929, 14.073], [3.144, 2.723, 10.017], [2.573, 0.771, 6.202], [4.541, 2.48, 7.336], [5.128, 10.182, 6.366], [3.02, 9.394, 11.808], [0.431, 2.217, 12.597], [7.01, 7.827, 11.275], [7.933, 7.81, 12.598], [6.906, 4.944, 10.285], [5.553, 8.56, 11.717], [7.581, 5.337, 15.903], [2.824, 4.327, 10.216], [1.831, 5.384, 12.532], [2.347, 10.496, 7.637], [6.712, 2.264, 13.106], [4.578, 6.407, 8.116], [9.312, 3.483, 10.358], [0.092, 3.207, 11.336], [6.457, 6.414, 10.79], [8.289, 2.268, 10.721], [7.896, 7.128, 8.284], [5.435, 1.147, 7.048], [3.135, 2.264, 6.54], [9.962, 4.317, 7.328], [6.113, 0.872, 11.123], [4.354, 2.448, 8.943], [2.32, 7.533, 8.026], [6.473, 6.124, 6.358], [8.878, 5.3, 6.605], [1.109, 0.936, 5.521], [2.635, 7.491, 13.902], [0.96, 6.769, 8.501], [9.624, 3.639, 8.775], [4.681, 8.892, 7.251], [5.628, 5.337, 7.508], [1.847, 1.904, 9.409], [3.78, 10.468, 5.442], [0.466, 8.723, 12.176], [7.865, 3.993, 16.808], [1.134, 9.918, 9.909], [5.225, 5.742, 22.161], [6.479, 2.24, 23.743], [7.762, 3.756, 18.912], [5.204, 2.492, 20.056], [7.948, 5.745, 22.348], [5.225, 2.241, 22.16], [5.187, 0.492, 24.117], [2.899, 0.541, 18.571], [5.186, 7.497, 24.117], [4.4, 2.022, 18.194], [6.067, 5.855, 15.76], [9.347, 3.888, 20.517], [-0.067, 3.993, 24.109], [9.064, 7.493, 22.636], [3.786, 5.975, 18.368], [7.269, 10.106, 13.967], [6.304, 7.267, 19.5], [0.809, 4.354, 16.612], [5.364, 9.119, 20.072], [6.482, 9.239, 23.743], [4.202, 9.26, 18.508], [2.7, 2.244, 22.357], [5.228, 9.238, 22.159], [9.062, 3.993, 22.635], [-0.067, 0.492, 24.11], [9.209, 2.165, 18.426], [7.949, 9.242, 22.349], [3.933, 4.016, 20.546], [9.424, 8.789, 14.659], [3.812, 7.496, 22.647], [9.413, 9.236, 18.341], [7.629, 7.491, 24.166], [2.374, 3.993, 24.169], [1.0, 7.194, 19.44], [5.186, 3.995, 24.118], [1.14, 0.515, 17.443], [7.627, 3.993, 24.161], [1.224, 9.242, 23.742], [1.891, 9.523, 19.502], [-0.068, 7.493, 24.11], [7.136, 8.991, 17.016], [6.925, 1.847, 19.264], [5.148, 5.569, 19.924], [1.858, 1.886, 19.618], [0.004, 2.224, 19.963], [-0.024, 5.737, 22.153], [3.974, 7.493, 20.518], [1.226, 5.741, 23.741], [6.481, 5.743, 23.742], [9.658, 0.461, 20.473], [4.313, 0.541, 20.43], [6.478, 1.095, 16.734], [9.063, 0.494, 22.637], [2.697, 9.245, 22.357], [2.373, 0.494, 24.172], [2.698, 5.744, 22.355], [-0.028, 2.241, 22.155], [7.629, 0.492, 24.164], [3.814, 0.494, 22.648], [9.172, 7.587, 20.461], [7.984, 7.731, 18.504], [7.94, 0.471, 18.071], [0.019, 9.137, 19.993], [3.814, 3.995, 22.646], [7.141, 9.654, 19.426], [2.842, 7.696, 18.725], [6.583, 4.097, 20.553], [-0.026, 9.238, 22.155], [7.946, 2.242, 22.348], [1.226, 2.242, 23.741], [2.372, 7.493, 24.17], [-0.295, 5.741, 19.956], [9.105, 9.541, 12.877], [4.374, 4.746, 16.63], [9.57, 1.831, 13.442], [8.094, 4.635, 14.463], [7.188, 8.273, 15.177], [1.025, 5.685, 15.138], [0.501, 4.54, 18.582], [-0.262, 2.833, 15.822], [3.752, 0.428, 16.524], [3.066, 9.092, 15.142], [3.784, 0.951, 13.87], [2.677, 7.945, 16.721], [2.484, 3.609, 16.675], [8.935, 0.6, 16.176], [8.006, 2.599, 14.881], [0.325, 0.876, 15.716], [8.531, 5.75, 18.848], [5.778, 4.33, 18.344], [3.645, 2.904, 13.497], [4.996, 8.941, 14.618], [1.556, 2.786, 13.623], [5.459, 10.568, 12.958], [3.511, 5.055, 14.543]]}, "run_times": ["melt and quench of 2 cells with the learned potential PET-MAD, 64 runs (167 atoms): 2,198 to 5,566 s each on 4 vCPUs (AMD EPYC, Intel Xeon).", "r²SCAN relaxation, 126 runs (167 atoms): 464 to 2,508 s each on 16 vCPUs (AMD EPYC, Intel Xeon).", "HSE06 single point, 4 runs (167 atoms): 649 to 1,400 s each on 16 vCPUs (AMD EPYC, Intel Xeon)."]}